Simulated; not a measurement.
{"series": "Hf0.5Zr0.5O2 with 2 X on cation sites, in a cell of 32 formula units, as a (111) film at +3% strain", "what_changes": "the element X", "about": "These values are gathered from the members' own records, and the series may have further members that aren't given here. A pair of members is compared in the methods that have both. The methods disagree on it if two put it in opposite orders, each by more than any stated margin, and it's otherwise too close to tell if one is within that margin. Signs are counted likewise. A percentage is null where the mean size is within the margin. Agreement between methods doesn't show that they're right.", "quantities": [{"quantity": "the monoclinic (P2₁/c) phase's energy over that of the polar phase in the film's named orientation, in meV per formula unit"}, {"quantity": "the tetragonal (P4₂/nmc) phase's energy over that of the polar phase in the film's named orientation, in meV per formula unit"}, {"quantity": "the best-oriented polar phase's energy over that of the polar phase in the film's named orientation, in meV per formula unit"}, {"quantity": "the polar phase's gap, in eV", "methods_and_checks": ["DFT, from structures that the learned potential PET-MAD proposed. Each semilocal functional has its own relaxations, and any other method is a single point on those of r²SCAN+rVV10. A film is a bulk cell, strained from its own composition's stress-free polar phase. The gap counts a defect's level. The nearest checks against measurements follow. The HSE06 gap, against a film of Hf0.5Zr0.5O2: 6% too high on 1 value (mark 10%). This met our marks."], "agreement": {"margin": 0.03, "all methods": {"on_each_pair's_order": {"agree": 1, "disagree": 0}}}}, {"quantity": "the barrier to uniform reversal by the tetragonal structure, in meV per formula unit"}, {"quantity": "the barrier to uniform reversal across the cation planes, in meV per formula unit"}, {"quantity": "the barrier on the lowest free path found, in meV per formula unit"}, {"quantity": "the polarisation that reverses by the tetragonal structure, in μC/cm²", "methods_and_checks": ["DFT, from structures that the learned potential PET-MAD proposed. Each semilocal functional has its own relaxations, and any other method is a single point on those of r²SCAN+rVV10. A film is a bulk cell, strained from its own composition's stress-free polar phase. The nearest checks against measurements follow, for r²SCAN+rVV10. The polarisation by the tetragonal route, against spontaneous ones inferred from Y-doped HfO2 films: 12% off on 3 values (mark 20%). This met our marks. That polarisation, against √3 times the remanent one of (111) HfO2 films with Ce, Y or Zr: 2.1 times as large on 5 values (mark 20%); the changes are 46% off; 2 of 2 go the right way. This missed our marks. A remanent value counts only the part of a film that is polar and switches."], "agreement": {"margin": 0.3, "all methods": {"on_each_pair's_order": {"agree": 0, "disagree": 1}}}}, {"quantity": "the polarisation that reverses across the cation planes, in μC/cm²", "methods_and_checks": ["DFT, from structures that the learned potential PET-MAD proposed. Each semilocal functional has its own relaxations, and any other method is a single point on those of r²SCAN+rVV10. A film is a bulk cell, strained from its own composition's stress-free polar phase. The nearest checks against measurements follow, for r²SCAN+rVV10. The polarisation by the tetragonal route, against spontaneous ones inferred from Y-doped HfO2 films: 12% off on 3 values (mark 20%). This met our marks. That polarisation, against √3 times the remanent one of (111) HfO2 films with Ce, Y or Zr: 2.1 times as large on 5 values (mark 20%); the changes are 46% off; 2 of 2 go the right way. This missed our marks. A remanent value counts only the part of a film that is polar and switches."], "agreement": {"margin": 0.3, "all methods": {"on_each_pair's_order": {"agree": 1, "disagree": 0}}}}]}